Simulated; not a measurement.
{"formula": "C14H26CdN2O14S2", "space_group": "P-1", "property": "spin–orbit splittings at the band edges", "method": {"name": "r²SCAN with spin–orbit coupling", "program": "dft", "known_error": "In our tests on 11 semiconductors with no atom heavier than tellurium, r²SCAN's split-off energies were typically 5% under the measured ones (in Carrier and Wei, arXiv:cond-mat/0403409), while its gaps are usually too narrow, and its spin splittings have had only one test against measurement (Sakano et al., arXiv:1205.3005)."}, "notes": ["The bands, and so the gap, were made self-consistent with spin–orbit coupling, with no atom moved.", "The crystal has an inversion, which with time reversal keeps every level twofold, so no band's spins are split.", "Coordinates of k are in the reciprocal axes of the conventional cell.", "The remaining notes are on the crystal's structure and ground state.", "In a crystal of molecules, the gap in r²SCAN+rVV10 was typically 35 to 45% narrower than by G₀W₀ in our tests."], "values": {"r²SCAN_gap_without_the_coupling_eV": 2.7, "r²SCAN_gap_with_the_coupling_eV": 2.7, "valence_top_at": "zone-boundary point k = (0.5, −0.5, 0)", "conduction_bottom_at": "zone-boundary point k = (0, 0.5, −0.5)", "valence_spin_splitting_meV": 0, "valence_spin_splitting_coefficient_α_eV_Å": 0, "conduction_spin_splitting_meV": 0, "conduction_spin_splitting_coefficient_α_eV_Å": 0}, "structure": {"cell": {"a": 7.694, "b": 7.775, "c": 9.776, "alpha": 91.09, "beta": 101.61, "gamma": 105.75}, "sites": [["N", "2i", 0.072, 0.0484, 0.4708], ["H", "2i", 0.009, 0.1272, 0.2862], ["H", "2i", 0.0593, 0.7358, 0.82], ["H", "2i", 0.0399, 0.6852, 0.14], ["H", "2i", 0.1698, 0.5402, 0.9797], ["H", "2i", 0.1328, 0.6008, 0.5843], ["H", "2i", 0.2073, 0.4986, 0.8377], ["H", "2i", 0.174, 0.5253, 0.3465], ["H", "2i", 0.2356, 0.82, 0.1386], ["H", "2i", 0.2294, 0.0779, 0.6711], ["H", "2i", 0.3241, 0.2825, 0.0857], ["H", "2i", 0.3084, 0.0644, 0.313], ["H", "2i", 0.3779, 0.1614, 0.9798], ["H", "2i", 0.3947, 0.8066, 0.7545], ["Cd", "1a", 0, 0, 0], ["C", "2i", 0.2255, 0.1038, 0.5616], ["C", "2i", 0.2642, 0.6576, 0.5552], ["C", "2i", 0.2857, 0.6152, 0.4221], ["C", "2i", 0.397, 0.1945, 0.5204], ["C", "2i", 0.4212, 0.1568, 0.3861], ["C", "2i", 0.4107, 0.7715, 0.6509], ["C", "2i", 0.4531, 0.69, 0.3842], ["O", "2i", 0.0516, 0.8586, 0.8099], ["O", "2i", 0.1088, 0.8127, 0.1458], ["O", "2i", 0.1144, 0.5316, 0.8799], ["O", "2i", 0.3042, 0.1586, 0.0507], ["O", "2i", 0.3099, 0.4942, 0.1486], ["O", "2i", 0.3523, 0.3961, 0.7809], ["O", "2i", 0.4663, 0.8084, 0.1396], ["S", "2i", 0.4721, 0.6436, 0.2106]], "relaxed_in": "r²SCAN+rVV10", "starting_structure": "a measured one from the Crystallography Open Database"}, "ground_state": {"method": "r²SCAN+rVV10", "program": "dft", "energy_above_hull_meV_per_atom": 177, "magnetic_order": "none"}, "notes_on_the_results": {"notes": ["Without the coupling, neither edge is a threefold level that lies clear of the other bands, so no split-off energy is given.", "The remaining notes are on the crystal's structure and ground state.", "Its volume ends 7% smaller than in the measured structure from which it began. The calculation leaves out thermal and zero-point expansion."]}, "run_times": {"this_property": ["r²SCAN single point, 2 runs (59 atoms): 8 s (18 k-points) and 16 s (75 k-points) on 16 vCPUs (AMD EPYC).", "r²SCAN single point with band energies, 3 runs (59 atoms, 18 k-points): from 9 s (bands at 15 k-points) to 23 s (bands at 108 k-points) on 16 vCPUs (AMD EPYC), summing to 52 s.", "r²SCAN+SOC single point with band energies (59 atoms, 18 k-points, with a search for the band edges over many further k-points): 25 s on 16 vCPUs (AMD EPYC).", "Together these used 27 vCPU-minutes."]}}